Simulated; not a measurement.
{"formula": "TiSiO4", "space_group": "F-43m", "property": "point defect", "of": {"defect": "interstitial H"}, "method": {"name": "DD-RSH-CAM supercell at one k-point, with the atoms held where r²SCAN left them after a search in PBEsol, and corrected for its size", "program": "Our DFT code for the hybrid's energies, with VASP 6.6.1 for the search and the defect's orbitals, our DFT code for the band gap and the permittivities, and pydefect 0.10.1 for the correction", "known_error": "This sort of defect wasn't checked systematically, but donors' levels deeper than 0.1 eV were 0.4 eV from measured ones on average, and anion vacancies' 0.2 eV. Those checks against measurement, and any on this hybrid's levels in the notes, took its energies from VASP, and weren't repeated with our DFT code's, which are used here."}, "notes": ["Charges from +1 to −1 were calculated, in a supercell of 48 atoms whose images lie 11.2 Å apart. There, at one mean-value k-point, away from Γ, VASP relaxed ten defect structures with PBEsol, and then, with r²SCAN, the best at each charge that the defect held. A relaxation stops, often at its first step in the second functional, once it is predicted to gain under 4 meV more in the first or 8 meV in the second, and that gain is counted. One that runs out of steps may have up to 50 meV left. The size correction (after Kumagai and Oba) uses a static permittivity of 4.7.", "Only its likeliest places were calculated, so a lower one may have been missed. Only the nearest neighbours are listed, so longer bonds may be left out.", "The remaining notes are on the crystal's structure and ground state.", "In a wide-gap oxide of Ti, V, Nb, Ta, Mo or W, the gap in r²SCAN is typically 0 to 15% below the measured edge of absorption, by our tests."], "caution": "Some of these results are doubtful; see the notes after them.", "structure": {"cell": {"a": 7.89}, "sites": [["Ti", "4a", 0, 0, 0], ["Si", "4c", 0.25, 0.25, 0.25], ["O", "16e", 0.1316, 0.1316, 0.1316]], "relaxed_in": "r²SCAN", "starting_structure": "a calculated one from the Alexandria database"}, "values": {"host_band_gap_eV": 9.48, "stable_charges": [1, 0, -1], "transition_levels": [{"charges": "+1/0", "above_valence_band_eV": 5.29, "below_conduction_band_eV": 4.19}, {"charges": "0/-1", "above_valence_band_eV": 8.07, "below_conduction_band_eV": 1.41}]}, "ground_state": {"method": "r²SCAN", "program": "our DFT code", "energy_above_hull_meV_per_atom": 85, "magnetic_order": "none"}, "notes_on_the_results": {"notes": ["VASP then ran DD-RSH-CAM on three of the defect's structures and on the perfect cell, with the atoms held. Those are the states that were stable in r²SCAN or might become so, and the hybrid hasn't tested any other charge. The valence-band top is the perfect cell's highest level, moved by r²SCAN's step from its k-point to the true top, and the gap of 9.5 eV is DD-RSH-CAM's by our DFT code. DD-RSH-CAM's share of exact exchange falls from 100% at short range to 41% at long range, which is the inverse of the crystal's electronic permittivity, and is half way between at 0.4 Å. Where a band edge is made of d levels whose shell isn't full, DD-RSH-CAM's gap can be far too wide: by 1 to 3 eV in the monoxides from MnO to NiO (Liu et al., 2020, J. Phys.: Condens. Matter 32, 015502). In our tests it is 0.7 eV too wide in TiO₂, whose shell is empty, and in LiCoO₂, whose cobalt has no moment, it is 6.5 eV where HSE06 gives 4.2. Our DFT code then ran each of VASP's DD-RSH-CAM supercells again, with its own PAW files, starting from VASP's spins, and sought no other spin. The hybrid's energies and forces, the potentials for its size corrections and the perfect cell's levels are all our DFT code's. VASP's runs give only the shapes and heights of the defect's orbitals, which decide whether a state counts, and the atoms' shares of the spin.", "As the Fermi level rises through the gap, the defect's charge goes from +1 to 0, then −1. (+1/0) lies 5.29 eV above the valence-band top and 4.19 eV below the conduction-band bottom. (0/−1) lies 8.07 eV above the valence-band top and 1.41 eV below the conduction-band bottom.", "Counting from the valence-band top, the study from r²SCAN's energies, in HSE06's gap of 5.9 eV, has (+1/0) at 4.15 eV; (0/−1) at 4.70 eV. That puts (+1/0) 1.70 eV and (0/−1) 1.15 eV below HSE06's conduction-band bottom.", "At a charge of +1, it has 1 O at 0.99 Å. At a charge of 0, with one unpaired electron and 95% of the atoms' spin on one Ti, it has 1 O at 0.98 Å. At a charge of −1, it has 1 Si at 1.54 Å.", "At a charge of −1, DD-RSH-CAM leaves a force of 1.3 eV/Å, net of any in the perfect cell, on an atom, so that state might gain up to some tenths of an eV by relaxing."]}, "run_times": {"this_property": ["Our DFT code, r²SCAN DFPT permittivity and Born charges with their ground state (6 atoms, 4×4×4 k-mesh, further k-points of its own for the field's response): 7 s on 4 vCPUs (Intel Xeon Platinum 8488C).", "Our DFT code, RPA@r²SCAN dielectric matrix at one q-point with its ground state (6 atoms, 4 k-points, 1,102 empty bands, 150 eV screening cutoff): 9 s on 16 vCPUs (AMD EPYC).", "Our DFT code, DD-RSH-CAM single point (6 atoms, 4×4×4 k-mesh): 11 s on 16 vCPUs (AMD EPYC).", "Our DFT code, r²SCAN single point (6 atoms, 4×4×4 k-mesh): 4 s on 4 vCPUs (AMD EPYC).", "Our DFT code, HSE06 single point (6 atoms, 4×4×4 k-mesh): 13 s on 16 vCPUs (AMD EPYC).", "Our DFT code, r²SCAN single point with band energies (6 atoms, 6×6×6 k-mesh, bands at 4 k-points): 5 s on 4 vCPUs (AMD EPYC).", "Our DFT code, r²SCAN DFPT Γ-point phonons, permittivity and Born charges with their ground state (6 atoms, 4×4×4 k-mesh, further k-points of its own for the field's response): 20 s on 4 vCPUs (AMD EPYC).", "pydefect, finite-size charge corrections, 14 runs: 2 to 4 s each on 4 vCPUs, summing to 31 s.", "Our DFT code, DD-RSH-CAM single point of a supercell, 4 runs (1 k-point): from 3.2 min (48 atoms) to 6.0 min (49 atoms, spin-polarised) on 4 vCPUs (Intel Xeon), summing to 20 min.", "Its runs, timed or not, include those on the perfect crystal, and the semilocal search for the defect's structures."]}}